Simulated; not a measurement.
{"formula": "Fr3AmSb2O6", "space_group": "P-3m1", "property": "electric field gradients and quadrupole couplings", "method": {"name": "r²SCAN", "program": "dft", "known_error": "In our tests on 74 crystals, none a known magnet or with a U, 83 quadrupole couplings lay typically 10% from the measured ones, but small ones can be far off, and in four salts with nearly degenerate d orbitals Fe's Mössbauer splittings were mostly 1.6 to 3 times too large."}, "notes": ["The gradients are for atoms at rest. Vzz is the tensor's principal value of largest size. A coupling is the size of eQVzz/h, for the isotope's tabulated quadrupole moment Q (Stone, IAEA, INDC(NDS)-0833, 2021). A site's number counts its element's sites in the structure's order.", "Spin–orbit coupling is left out, which can move the gradients at and beside Am and Sb. In our tests it moved some heavy elements' by next to nothing, and Bi's in Bi₂Se₃ by over half.", "We haven't compared a gradient at Fr1 and Fr2 with measurement, so the known error doesn't cover it.", "The gradients are those of the magnetic state, whose order, uneven filling of the orbitals or slight distortion can give a site a gradient or an asymmetry that the structure's symmetry forbids. Where it makes a site's atoms differ, the largest is given. An NQR line leaves out the hyperfine field of that order, which would split it.", "The remaining notes are on the crystal's structure and ground state.", "Nearly all the compounds of Am and Fr from which the hull is built are copies of like elements' compounds, so a missing competing phase is likelier than usual.", "A partly filled 5f shell has several states in r²SCAN, and a calculation can end in one that is up to 0.1 eV per atom above the lowest, with another gap and another ranking of the magnetic orders. In our tests against measurement, r²SCAN bound trivalent americium too weakly, by about 0.8 eV for each Am atom, and tetravalent by 0.4. So it can make americium divalent where it really isn't.", "The ground state's moments on americium are the spins alone, without the orbital moments that spin–orbit coupling brings. In trivalent americium, the usual kind, the orbital moment cancels the spin, so americium may really have no moment.", "r²SCAN puts the filled 5f levels of americium too high and the empty ones too low, so the real gap may be much wider than r²SCAN's, as it was by 1.5 to 2 eV in our tests of three dioxides.", "The ground state's two gaps alone don't show whether spin–orbit coupling has inverted the bands.", "With spin–orbit coupling a gap in r²SCAN is usually too narrow, unless the bands are inverted, so it needn't be nearer the real one than the gap without.", "r²SCAN can choose the wrong magnetic order, or give one to a crystal that really has none."], "caution": "The crystal's structure or ground state is in some doubt; see the notes after the results.", "structure": {"cell": {"a": 6.421, "c": 8.069}, "sites": [["Fr", "1a", 0, 0, 0], ["Fr", "2d", "1/3", "2/3", 0.319], ["Am", "1b", 0, 0, 0.5], ["Sb", "2d", "1/3", "2/3", 0.7744], ["O", "6i", 0.1772, 0.8228, 0.6653]], "relaxed_in": "r²SCAN", "starting_structure": "a guess, made by putting other elements into another crystal's structure, with its cell estimated from like compounds, by learned potentials and a fit to DFT's volumes"}, "values": {"sites": {"Fr1": {"Vzz_1e21_V_per_m2": -33.4, "asymmetry": 0.0}, "Fr2": {"Vzz_1e21_V_per_m2": 27.3, "asymmetry": 0.0}, "Am": {"Vzz_1e21_V_per_m2": null}, "Sb": {"Vzz_1e21_V_per_m2": -27.9, "asymmetry": 0.0, "Vzz_axis": "along c", "isotope": "121Sb", "quadrupole_coupling_size_MHz": 366, "highest_NQR_line_MHz": 110}, "O": {"Vzz_1e21_V_per_m2": 8.51, "asymmetry": 0.07, "isotope": "17O", "quadrupole_coupling_size_MHz": 5.27, "highest_NQR_line_MHz": 1.58}}}, "ground_state": {"method": "r²SCAN", "program": "dft", "energy_above_hull_meV_per_atom": 0, "magnetic_order": "ferromagnetic", "kind_of_order_is_decided_in_this_method": false}, "notes_on_the_results": {"notes": ["In 10²¹ V/m², Vzz comes out as +8.76 (asymmetry 0.00) at Am. That isn't given as a value, since the f shell may be partly filled, and this calculation can't be relied on for which of its orbitals are filled.", "By Löwdin's projections, Sb's p orbital along the axis of Vzz holds 1.03 electrons, and the two across it 0.61 each on average. These counts move charge from anions to cations, so they compare only between sites with like neighbours, and to about 0.03 electron. In our tests such counts followed large changes of a gradient, but not always those of about 10%.", "The remaining notes are on the crystal's structure and ground state.", "The magnetic order is undecided, since the lowest states are too close to rank with confidence."]}, "run_times": {"this_property": ["r²SCAN single point with electric field gradients (12 atoms, 144 k-points, spin-polarised): 3.0 min on 4 vCPUs (Intel Xeon).", "r²SCAN single point (12 atoms, 144 k-points, spin-polarised): 3.4 min on 4 vCPUs (Intel Xeon).", "Together these used 25 vCPU-minutes."]}}